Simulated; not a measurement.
{"formula": "RbBO2", "space_group": "R-3c", "property": "a calculation that gave no result", "of": "the cohesive energy", "method": {"name": "diffusion Monte Carlo on cohesion, starting from the crystal as relaxed in r²SCAN", "program": "Quantum ESPRESSO 7.5; QMCPACK 4.4.0", "in_general": "Fixed-node diffusion Monte Carlo on LDA's orbitals with ccECP pseudopotentials, extrapolated from two supercells and two time steps, without vibrations or spin–orbit coupling. In our tests this set-up missed twelve simple crystals' measurements without zero-point energy (Goldzak et al., 2022) by 0.05 eV per atom on average and 0.12 at most. r²SCAN's average was 0.06. This set-up missed some compounds of Ti or later groups' metals by up to 0.8. Quantum ESPRESSO gives the crystal's orbitals and size corrections, and QMCPACK its energy. The free atoms are QMCPACK's on PySCF's orbitals, or PySCF's alone for H, Li, Be, Na and Mg. Our own scripts extrapolate the energies."}, "notes": ["Its times may leave out other runs that it had begun."], "structure": {"cell": {"a": 13.178, "c": 7.719}, "sites": [["Rb", "18e", 0.4388, 0, 0.25], ["B", "18e", 0.1097, 0, 0.25], ["O", "18e", 0.2096, 0, 0.25], ["O", "18e", 0.8952, 0, 0.25]], "relaxed_in": "r²SCAN", "starting_structure": "a measured one from the Crystallography Open Database"}, "notes_on_the_results": {"notes": ["The calculation failed on RbBO₂ in R-3c. In one of its supercells the walk, or the fit of its trial wavefunction, was unstable."]}, "run_times": {"this_calculation": ["Quantum ESPRESSO, LDA ground states without and with the KZK finite-size correction (24 atoms, 4×4×4 k-mesh, 420 Ry cutoff): 7.5 min on 32 vCPUs (Intel Xeon)."]}}